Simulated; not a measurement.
{"material": "amorphous Al₀.₅Hf₀.₅O₁.₅N₀.₁₇ on Si", "family": "amorphous insulators on silicon, germanium and other cubic channels", "design": {"channel": "Si", "host": "Hf", "guest": "Al", "share": 0.5, "nitrogen": 0.1}, "what": "one periodic stack of amorphous Al₀.₅Hf₀.₅O₁.₅N₀.₁₇ and Si(001), with two interfaces", "formula": "Al23Hf23N9O83Si88", "method": "A stack is periodic, with two abrupt interfaces on Si(001), and has no native oxide, interlayer, hydrogen or fixed charge. The insulator has just enough extra anions to take the electrons of the faces' cut bonds. The insulator was melted and quenched between the faces by the learned potential PET-MAD, with every mass set to 25 u, under restraints that keep the channel whole, its back bonds free of anions, the anions apart and the film unpolarised. Then r²SCAN relaxed it for up to about eight steps at one k-point, with the channel's inner planes held, and lined up the two sides by the potentials at their atoms. The insulator's edges are medians over 6 cells of the glass alone, which PET-MAD quenched and r²SCAN relaxed. They are from PBE0 with 1/ε∞ of exact exchange, in one snapshot of PET-MAD's zero-point and 300 K vibrations. The channel's edges are HSE06's at r²SCAN's lattice, with the valence edge raised as spin–orbit coupling raises r²SCAN's. The code is our DFT code, but for the channel's lattice and spin–orbit shift and the glass's ε∞, which are VASP's.", "check_against_measurements": {"summary": "This method failed its check, against internal photoemission from one group on 12 channels and photoemission from seven groups on silicon. Between channels, a change in the insulator's conduction edge over the channel's valence edge was 0.68 eV off (root mean square), where 0.5 was allowed and predicting no change gives 0.70. A change of insulator was 0.69 eV off for electrons, against 0.64, and 0.87 for holes, against 0.92. Without silica, both were about twice as far off as predicting no change. Against internal photoemission, the conduction edges of insulators other than silica lay 0.5 eV too low on silicon, on average, and 0.5 eV too high on germanium. Barriers for holes were 0.7 eV too high on average, and Al₂O₃'s and HfO₂'s on silicon 0.9 to 2.3 eV too high. Nine of the alloy channels weren't compared, SiGe among them. The channel's gap, which the barrier for electrons subtracts, is unchecked, as are the density, the permittivity and the bonds.", "properties": {}}, "caveats": ["The potential feels no long-range field, and it sets where the ions near the interface end up, and so the interface's dipole. Melting eight pairs again in r²SCAN moved their mean barriers by up to 0.7 eV, and the standard errors leave that out.", "A stack has a gap if r²SCAN gives it over 0.3 eV at its one k-point. The others are averaged in, and the mean is unsound if they are the majority.", "By our own rule, a cell is partly crystallised if its cations' strongest Bragg peak is over half a perfect crystal's. Glassy ones have 0.15 to 0.4 of it, and some lie between.", "The hybrid's gaps of these glasses can miss those of real films by about 2 eV either way. Silica's is 9.9 eV against a measured 8.9 (Afanas'ev and Stesmans, 2000)."], "against_photoemission": "This very pair wasn't compared. In the check's Al₂Hf₂O₇ on Si, the insulator's conduction edge over the channel's valence edge is 0.76 eV below one group's measured value, and the barrier for holes is 1.77 eV above one group's measured value. Nitrogen moves the valence edge, and this design may miss by another amount.", "this_stack": {"electron_barrier_ev": 1.511, "hole_barrier_ev": 3.123, "r2scan_gap_at_one_k_point_ev": 0.466}, "mean_of_all_stacks": {"electron_barrier_ev": 1.439, "hole_barrier_ev": 3.192, "percent_with_a_gap": 100.0}, "partly_crystallised": false, "strongest_bragg_peak_of_the_cations": 0.286, "mean_atom_of_the_channel_faces": {"bonds_to_insulator_anions": 1.938, "bonds_to_insulator_cations": 0.062, "bonds_along_the_face": 0.0, "share_with_under_four_bonds": 0.062}, "largest_force_left_ev_angstrom": 0.288, "quench_ps": 13.8, "structure_from_learned_potential": {"lattice_angstrom": [[10.88, 0.0, 0.0], [0.0, 10.88, 0.0], [0.0, 0.0, 30.476]], "sites_fractional": [["Si", 0.9866, 0.9837, 0.4446], ["Si", 0.2826, 0.2504, 0.4394], ["Si", 0.0098, 0.4764, 0.4467], ["Si", 0.2865, 0.7963, 0.4464], ["Si", 0.495, 0.9872, 0.4337], ["Si", 0.6836, 0.1854, 0.4586], ["Si", 0.4753, 0.4773, 0.4502], ["Si", 0.7767, 0.7757, 0.4494], ["Si", 0.1324, 0.3634, 0.4], ["Si", 0.3846, 0.1241, 0.3911], ["Si", 0.1337, 0.8821, 0.4009], ["Si", 0.377, 0.6297, 0.4054], ["Si", 0.6238, 0.3637, 0.4099], ["Si", 0.8583, 0.1231, 0.4072], ["Si", 0.6361, 0.8645, 0.3979], ["Si", 0.8803, 0.619, 0.4085], ["Si", 0.9905, 0.2447, 0.3592], ["Si", 0.2486, 0.0019, 0.3535], ["Si", 0.0032, 0.7478, 0.3596], ["Si", 0.2515, 0.5045, 0.3582], ["Si", 0.5099, 0.2588, 0.3551], ["Si", 0.752, 0.0007, 0.3561], ["Si", 0.5007, 0.7444, 0.3568], ["Si", 0.7502, 0.4942, 0.3622], ["Si", 0.125, 0.125, 0.3124], ["Si", 0.375, 0.375, 0.3124], ["Si", 0.125, 0.625, 0.3124], ["Si", 0.375, 0.875, 0.3124], ["Si", 0.625, 0.125, 0.3124], ["Si", 0.875, 0.375, 0.3124], ["Si", 0.625, 0.625, 0.3124], ["Si", 0.875, 0.875, 0.3124], ["Si", 0.0, 0.0, 0.2677], ["Si", 0.25, 0.25, 0.2677], ["Si", 0.0, 0.5, 0.2677], ["Si", 0.25, 0.75, 0.2677], ["Si", 0.5, 0.0, 0.2677], ["Si", 0.75, 0.25, 0.2677], ["Si", 0.5, 0.5, 0.2677], ["Si", 0.75, 0.75, 0.2677], ["Si", 0.125, 0.375, 0.2231], ["Si", 0.375, 0.125, 0.2231], ["Si", 0.125, 0.875, 0.2231], ["Si", 0.375, 0.625, 0.2231], ["Si", 0.625, 0.375, 0.2231], ["Si", 0.875, 0.125, 0.2231], ["Si", 0.625, 0.875, 0.2231], ["Si", 0.875, 0.625, 0.2231], ["Si", 0.0, 0.25, 0.1785], ["Si", 0.25, 0.0, 0.1785], ["Si", 0.0, 0.75, 0.1785], ["Si", 0.25, 0.5, 0.1785], ["Si", 0.5, 0.25, 0.1785], ["Si", 0.75, 0.0, 0.1785], ["Si", 0.5, 0.75, 0.1785], ["Si", 0.75, 0.5, 0.1785], ["Si", 0.125, 0.125, 0.1339], ["Si", 0.375, 0.375, 0.1339], ["Si", 0.125, 0.625, 0.1339], ["Si", 0.375, 0.875, 0.1339], ["Si", 0.625, 0.125, 0.1339], ["Si", 0.875, 0.375, 0.1339], ["Si", 0.625, 0.625, 0.1339], ["Si", 0.875, 0.875, 0.1339], ["Si", 0.0007, 0.0025, 0.0875], ["Si", 0.2461, 0.25, 0.0877], ["Si", 0.0031, 0.5018, 0.0891], ["Si", 0.2484, 0.7463, 0.0892], ["Si", 0.5042, 0.9999, 0.0892], ["Si", 0.7513, 0.2473, 0.0866], ["Si", 0.5066, 0.4953, 0.0887], ["Si", 0.748, 0.7528, 0.088], ["Si", 0.1278, 0.3842, 0.0421], ["Si", 0.3739, 0.1184, 0.0453], ["Si", 0.1283, 0.8753, 0.0436], ["Si", 0.3732, 0.6154, 0.0467], ["Si", 0.6349, 0.3782, 0.04], ["Si", 0.8777, 0.1249, 0.0398], ["Si", 0.6366, 0.8899, 0.0417], ["Si", 0.8757, 0.6247, 0.0452], ["Si", 0.9857, 0.2768, 0.9995], ["Si", 0.2814, 0.9657, 0.999], ["Si", 0.9817, 0.7681, 0.0024], ["Si", 0.2845, 0.4726, 0.9941], ["Si", 0.4857, 0.2583, 0.0035], ["Si", 0.7823, 0.9876, 0.9863], ["Si", 0.4966, 0.7547, 0.0109], ["Si", 0.788, 0.4847, 0.9936], ["O", 0.3849, 0.298, 0.7908], ["O", 0.081, 0.2062, 0.9671], ["O", 0.5278, 0.8389, 0.721], ["Hf", 0.5926, 0.1086, 0.9076], ["O", 0.3936, 0.332, 0.6518], ["N", 0.5707, 0.0769, 0.4727], ["O", 0.7667, 0.9376, 0.7529], ["Al", 0.1823, 0.9122, 0.5861], ["O", 0.3479, 0.4202, 0.8539], ["Hf", 0.2331, 0.3467, 0.6777], ["O", 0.4936, 0.2159, 0.8641], ["Hf", 0.7097, 0.0981, 0.785], ["Al", 0.704, 0.1369, 0.552], ["O", 0.4343, 0.6248, 0.7408], ["O", 0.2403, 0.7038, 0.6732], ["O", 0.546, 0.1166, 0.5648], ["Al", 0.074, 0.738, 0.6926], ["O", 0.4719, 0.6104, 0.6072], ["O", 0.8701, 0.8584, 0.9791], ["Hf", 0.9536, 0.9097, 0.7649], ["O", 0.7876, 0.9911, 0.5471], ["Al", 0.5182, 0.9937, 0.6973], ["Hf", 0.3499, 0.383, 0.5308], ["O", 0.8094, 0.1841, 0.7244], ["O", 0.6838, 0.7335, 0.8945], ["O", 0.4449, 0.0791, 0.6496], ["Hf", 0.1743, 0.7723, 0.8121], ["O", 0.9661, 0.3349, 0.6013], ["Al", 0.76, 0.1359, 0.6657], ["Hf", 0.5973, 0.3724, 0.8444], ["O", 0.0225, 0.5885, 0.7177], ["O", 0.2974, 0.1825, 0.7178], ["O", 0.6835, 0.9898, 0.6717], ["N", 0.3708, 0.3625, 0.4641], ["O", 0.0352, 0.6235, 0.5555], ["O", 0.0261, 0.8637, 0.569], ["Al", 0.3782, 0.5148, 0.9003], ["Hf", 0.8781, 0.5812, 0.8129], ["Al", 0.0755, 0.4557, 0.7454], ["Hf", 0.5207, 0.2352, 0.6208], ["Al", 0.5892, 0.625, 0.9211], ["O", 0.5147, 0.3778, 0.7285], ["O", 0.9252, 0.1385, 0.6568], ["O", 0.9829, 0.6704, 0.641], ["O", 0.5469, 0.5254, 0.8036], ["Al", 0.2823, 0.0704, 0.6637], ["O", 0.0486, 0.3225, 0.7123], ["Al", 0.3414, 0.2424, 0.8447], ["Hf", 0.083, 0.4323, 0.5627], ["O", 0.8825, 0.0684, 0.8098], ["Al", 0.1862, 0.0259, 0.8562], ["N", 0.7608, 0.0412, 0.9343], ["N", 0.9225, 0.8182, 0.7047], ["O", 0.2452, 0.7606, 0.5788], ["N", 0.4968, 0.3662, 0.5705], ["O", 0.387, 0.847, 0.9871], ["Al", 0.1628, 0.132, 0.5262], ["Hf", 0.5808, 0.5263, 0.5633], ["Al", 0.9497, 0.9878, 0.5432], ["O", 0.2373, 0.4494, 0.735], ["O", 0.2266, 0.1849, 0.8821], ["O", 0.0511, 0.0351, 0.8912], ["O", 0.1858, 0.469, 0.6274], ["Hf", 0.2973, 0.6181, 0.6181], ["N", 0.394, 0.8997, 0.4653], ["Hf", 0.845, 0.3857, 0.9025], ["O", 0.7118, 0.2665, 0.8895], ["Al", 0.7098, 0.839, 0.8516], ["O", 0.7426, 0.2119, 0.6034], ["O", 0.7433, 0.2235, 0.5058], ["O", 0.8662, 0.8605, 0.8729], ["Hf", 0.3692, 0.4869, 0.7854], ["O", 0.3385, 0.9636, 0.7066], ["Al", 0.708, 0.837, 0.5461], ["O", 0.0553, 0.0597, 0.7348], ["O", 0.7915, 0.7535, 0.5837], ["Hf", 0.4522, 0.9903, 0.5249], ["Hf", 0.6132, 0.6605, 0.7571], ["Al", 0.7596, 0.8646, 0.7004], ["O", 0.51, 0.5294, 0.5003], ["O", 0.3258, 0.8585, 0.7845], ["O", 0.9938, 0.4599, 0.7936], ["O", 0.2657, 0.0093, 0.5481], ["O", 0.7609, 0.5567, 0.9438], ["O", 0.2704, 0.5137, 0.9433], ["Hf", 0.6935, 0.3542, 0.7298], ["Hf", 0.8715, 0.714, 0.9167], ["O", 0.4931, 0.9538, 0.9018], ["Hf", 0.3616, 0.8485, 0.9165], ["O", 0.7622, 0.5341, 0.7501], ["O", 0.1481, 0.8165, 0.7397], ["O", 0.3839, 0.3604, 0.9891], ["O", 0.0184, 0.702, 0.9561], ["Al", 0.972, 0.1813, 0.7122], ["O", 0.0298, 0.031, 0.4944], ["O", 0.1059, 0.9583, 0.8078], ["O", 0.9587, 0.2501, 0.8875], ["O", 0.8064, 0.4344, 0.6694], ["O", 0.6768, 0.0015, 0.8446], ["O", 0.5407, 0.1002, 0.7421], ["O", 0.2316, 0.1536, 0.4748], ["O", 0.4228, 0.6767, 0.9006], ["O", 0.1921, 0.9583, 0.6386], ["O", 0.641, 0.2489, 0.6723], ["Al", 0.8082, 0.3668, 0.6152], ["O", 0.8896, 0.8739, 0.459], ["O", 0.2359, 0.8663, 0.8681], ["O", 0.2508, 0.9814, 0.9475], ["O", 0.7092, 0.7378, 0.8056], ["O", 0.2906, 0.0969, 0.8148], ["O", 0.7448, 0.4748, 0.581], ["O", 0.2466, 0.6111, 0.8065], ["O", 0.7031, 0.7074, 0.6975], ["Al", 0.0922, 0.1847, 0.9125], ["O", 0.2565, 0.5399, 0.5481], ["Hf", 0.3468, 0.7805, 0.7251], ["Al", 0.0329, 0.1875, 0.6172], ["Al", 0.9459, 0.7257, 0.5884], ["Hf", 0.8738, 0.053, 0.877], ["O", 0.9363, 0.5893, 0.8771], ["N", 0.1949, 0.2916, 0.5479], ["Al", 0.1754, 0.6795, 0.5348], ["Hf", 0.858, 0.6081, 0.6875], ["O", 0.0378, 0.1028, 0.5691], ["O", 0.5664, 0.6791, 0.9736], ["O", 0.7198, 0.7508, 0.497], ["O", 0.5411, 0.4779, 0.9032], ["O", 0.5504, 0.864, 0.5505], ["O", 0.9832, 0.7433, 0.8007], ["O", 0.1735, 0.1941, 0.6452], ["O", 0.5335, 0.1827, 0.9614], ["N", 0.8856, 0.3744, 0.9714], ["Al", 0.444, 0.2344, 0.7426], ["N", 0.6742, 0.2796, 0.7908], ["Hf", 0.231, 0.0226, 0.76], ["O", 0.2003, 0.738, 0.4848], ["O", 0.0187, 0.4466, 0.4976], ["O", 0.7612, 0.4693, 0.8485]]}, "structure_after_r2scan": {"lattice_angstrom": [[10.88, 0.0, 0.0], [0.0, 10.88, 0.0], [0.0, 0.0, 30.476]], "sites_fractional": [["Si", 0.9844, 0.9852, 0.4431], ["Si", 0.2862, 0.2556, 0.441], ["Si", 0.007, 0.4747, 0.4466], ["Si", 0.2839, 0.792, 0.4462], ["Si", 0.4948, 0.9838, 0.434], ["Si", 0.6808, 0.1854, 0.4582], ["Si", 0.4746, 0.4824, 0.4511], ["Si", 0.7792, 0.777, 0.4503], ["Si", 0.1311, 0.3597, 0.4008], ["Si", 0.3823, 0.1213, 0.393], ["Si", 0.1323, 0.8813, 0.4011], ["Si", 0.3791, 0.6305, 0.4052], ["Si", 0.6192, 0.3631, 0.411], ["Si", 0.8538, 0.1223, 0.4071], ["Si", 0.6377, 0.8632, 0.3987], ["Si", 0.8786, 0.6197, 0.4085], ["Si", 0.9887, 0.2435, 0.3589], ["Si", 0.2474, 0.0016, 0.3537], ["Si", 0.0025, 0.7476, 0.3593], ["Si", 0.252, 0.5037, 0.3586], ["Si", 0.5066, 0.2569, 0.3557], ["Si", 0.7505, 0.999, 0.3557], ["Si", 0.5016, 0.7453, 0.3566], ["Si", 0.748, 0.4922, 0.3621], ["Si", 0.125, 0.125, 0.3124], ["Si", 0.375, 0.375, 0.3124], ["Si", 0.125, 0.625, 0.3124], ["Si", 0.375, 0.875, 0.3124], ["Si", 0.625, 0.125, 0.3124], ["Si", 0.875, 0.375, 0.3124], ["Si", 0.625, 0.625, 0.3124], ["Si", 0.875, 0.875, 0.3124], ["Si", 0.0, 0.0, 0.2677], ["Si", 0.25, 0.25, 0.2677], ["Si", 0.0, 0.5, 0.2677], ["Si", 0.25, 0.75, 0.2677], ["Si", 0.5, 0.0, 0.2677], ["Si", 0.75, 0.25, 0.2677], ["Si", 0.5, 0.5, 0.2677], ["Si", 0.75, 0.75, 0.2677], ["Si", 0.125, 0.375, 0.2231], ["Si", 0.375, 0.125, 0.2231], ["Si", 0.125, 0.875, 0.2231], ["Si", 0.375, 0.625, 0.2231], ["Si", 0.625, 0.375, 0.2231], ["Si", 0.875, 0.125, 0.2231], ["Si", 0.625, 0.875, 0.2231], ["Si", 0.875, 0.625, 0.2231], ["Si", 0.0, 0.25, 0.1785], ["Si", 0.25, 0.0, 0.1785], ["Si", 0.0, 0.75, 0.1785], ["Si", 0.25, 0.5, 0.1785], ["Si", 0.5, 0.25, 0.1785], ["Si", 0.75, 0.0, 0.1785], ["Si", 0.5, 0.75, 0.1785], ["Si", 0.75, 0.5, 0.1785], ["Si", 0.125, 0.125, 0.1339], ["Si", 0.375, 0.375, 0.1339], ["Si", 0.125, 0.625, 0.1339], ["Si", 0.375, 0.875, 0.1339], ["Si", 0.625, 0.125, 0.1339], ["Si", 0.875, 0.375, 0.1339], ["Si", 0.625, 0.625, 0.1339], ["Si", 0.875, 0.875, 0.1339], ["Si", 0.998, 0.0046, 0.088], ["Si", 0.2439, 0.2517, 0.0884], ["Si", 0.0007, 0.5042, 0.0895], ["Si", 0.246, 0.748, 0.0896], ["Si", 0.5024, 0.001, 0.0896], ["Si", 0.7493, 0.2498, 0.087], ["Si", 0.5044, 0.4976, 0.0892], ["Si", 0.7455, 0.755, 0.0882], ["Si", 0.1241, 0.3858, 0.043], ["Si", 0.3714, 0.1206, 0.0464], ["Si", 0.1239, 0.8766, 0.0442], ["Si", 0.3704, 0.6179, 0.0475], ["Si", 0.6325, 0.3822, 0.0406], ["Si", 0.8743, 0.1272, 0.0404], ["Si", 0.6326, 0.8914, 0.0415], ["Si", 0.8728, 0.6276, 0.0454], ["Si", 0.9808, 0.2795, 0.0005], ["Si", 0.2768, 0.9687, 0.001], ["Si", 0.9767, 0.7713, 0.0024], ["Si", 0.2805, 0.475, 0.9966], ["Si", 0.4823, 0.2622, 0.0056], ["Si", 0.7771, 0.992, 0.9874], ["Si", 0.4913, 0.7576, 0.0111], ["Si", 0.7843, 0.4882, 0.9942], ["O", 0.4045, 0.3176, 0.7959], ["O", 0.0756, 0.2093, 0.9681], ["O", 0.511, 0.8546, 0.7171], ["Hf", 0.5868, 0.1184, 0.9087], ["O", 0.3902, 0.3244, 0.6554], ["N", 0.5682, 0.0756, 0.4728], ["O", 0.7592, 0.9455, 0.7526], ["Al", 0.1669, 0.8996, 0.5813], ["O", 0.3195, 0.4301, 0.8556], ["Hf", 0.2293, 0.3414, 0.681], ["O", 0.485, 0.2297, 0.868], ["Hf", 0.7045, 0.1047, 0.7845], ["Al", 0.6946, 0.1295, 0.5499], ["O", 0.4211, 0.6425, 0.7455], ["O", 0.2312, 0.7069, 0.6736], ["O", 0.5353, 0.1159, 0.5632], ["Al", 0.0662, 0.746, 0.6916], ["O", 0.4499, 0.6037, 0.6081], ["O", 0.8632, 0.8617, 0.9802], ["Hf", 0.9473, 0.919, 0.7637], ["O", 0.7767, 0.9844, 0.5449], ["Al", 0.5081, 0.0072, 0.6955], ["Hf", 0.3133, 0.3549, 0.5296], ["O", 0.8029, 0.1885, 0.723], ["O", 0.6729, 0.7405, 0.8945], ["O", 0.4337, 0.0807, 0.6464], ["Hf", 0.1666, 0.7901, 0.8117], ["O", 0.9424, 0.3354, 0.6031], ["Al", 0.7561, 0.1379, 0.6628], ["Hf", 0.5913, 0.3782, 0.8425], ["O", 0.0127, 0.597, 0.7172], ["O", 0.2934, 0.2071, 0.7276], ["O", 0.674, 0.9978, 0.6716], ["N", 0.362, 0.3775, 0.4637], ["O", 0.0183, 0.6181, 0.554], ["O", 0.0134, 0.8554, 0.5627], ["Al", 0.3618, 0.5221, 0.9011], ["Hf", 0.8721, 0.5906, 0.813], ["Al", 0.0659, 0.4642, 0.7445], ["Hf", 0.5135, 0.2365, 0.6189], ["Al", 0.5709, 0.6358, 0.9191], ["O", 0.5206, 0.3909, 0.7273], ["O", 0.9211, 0.1454, 0.655], ["O", 0.9786, 0.6792, 0.6398], ["O", 0.5354, 0.5356, 0.806], ["Al", 0.2699, 0.0559, 0.6553], ["O", 0.0415, 0.3284, 0.7129], ["Al", 0.3346, 0.2567, 0.8468], ["Hf", 0.0583, 0.4292, 0.5648], ["O", 0.8752, 0.0761, 0.8101], ["Al", 0.179, 0.041, 0.8553], ["N", 0.7564, 0.0488, 0.9357], ["N", 0.9119, 0.8237, 0.7042], ["O", 0.2284, 0.7481, 0.5763], ["N", 0.4597, 0.3569, 0.569], ["O", 0.3813, 0.8512, 0.9882], ["Al", 0.1478, 0.1262, 0.5287], ["Hf", 0.5524, 0.5144, 0.5636], ["Al", 0.9378, 0.9824, 0.5385], ["O", 0.2297, 0.4576, 0.7374], ["O", 0.2203, 0.1934, 0.8836], ["O", 0.0436, 0.0449, 0.8908], ["O", 0.1731, 0.463, 0.63], ["Hf", 0.2768, 0.6136, 0.6188], ["N", 0.3888, 0.8994, 0.4648], ["Hf", 0.8383, 0.395, 0.9031], ["O", 0.7076, 0.2727, 0.8895], ["Al", 0.7014, 0.8488, 0.8525], ["O", 0.7332, 0.1975, 0.6018], ["O", 0.7402, 0.2212, 0.5058], ["O", 0.856, 0.8694, 0.8747], ["Hf", 0.3546, 0.5028, 0.7885], ["O", 0.32, 0.981, 0.7047], ["Al", 0.6969, 0.8314, 0.5462], ["O", 0.0476, 0.0682, 0.7336], ["O", 0.7785, 0.749, 0.5852], ["Hf", 0.4429, 0.9892, 0.5244], ["Hf", 0.6041, 0.6633, 0.759], ["Al", 0.748, 0.8721, 0.7008], ["O", 0.5196, 0.5362, 0.4992], ["O", 0.3157, 0.8774, 0.7824], ["O", 0.9884, 0.4708, 0.7938], ["O", 0.2544, 0.0023, 0.5472], ["O", 0.7575, 0.5592, 0.9446], ["O", 0.2612, 0.5174, 0.9462], ["Hf", 0.6963, 0.3629, 0.7287], ["Hf", 0.8609, 0.7203, 0.9177], ["O", 0.4864, 0.963, 0.9036], ["Hf", 0.3517, 0.8608, 0.9169], ["O", 0.7556, 0.5428, 0.7519], ["O", 0.1369, 0.8214, 0.7396], ["O", 0.3796, 0.3629, 0.9907], ["O", 0.0116, 0.7078, 0.9555], ["Al", 0.9652, 0.1878, 0.7096], ["O", 0.0304, 0.0413, 0.4924], ["O", 0.0997, 0.9752, 0.8069], ["O", 0.9533, 0.2607, 0.8887], ["O", 0.8056, 0.4451, 0.6716], ["O", 0.669, 0.012, 0.8454], ["O", 0.5352, 0.1142, 0.7396], ["O", 0.2556, 0.1863, 0.4887], ["O", 0.4069, 0.6855, 0.9023], ["O", 0.1806, 0.9409, 0.6343], ["O", 0.6491, 0.2677, 0.6666], ["Al", 0.7845, 0.3578, 0.621], ["O", 0.8913, 0.8773, 0.4635], ["O", 0.2315, 0.8836, 0.8672], ["O", 0.2424, 0.9869, 0.9498], ["O", 0.6967, 0.7489, 0.8059], ["O", 0.2845, 0.1167, 0.8151], ["O", 0.7062, 0.4565, 0.5873], ["O", 0.239, 0.6291, 0.8114], ["O", 0.6921, 0.7156, 0.6997], ["Al", 0.0855, 0.1931, 0.9133], ["O", 0.234, 0.5207, 0.5463], ["Hf", 0.3359, 0.7946, 0.7238], ["Al", 0.0315, 0.1932, 0.6132], ["Al", 0.9342, 0.7244, 0.5865], ["Hf", 0.8663, 0.0635, 0.8777], ["O", 0.9274, 0.599, 0.8772], ["N", 0.1586, 0.2761, 0.5591], ["Al", 0.1623, 0.6642, 0.5322], ["Hf", 0.8499, 0.6215, 0.6864], ["O", 0.0235, 0.0873, 0.5702], ["O", 0.5592, 0.6833, 0.9729], ["O", 0.7185, 0.7504, 0.497], ["O", 0.5262, 0.4874, 0.9015], ["O", 0.5399, 0.8625, 0.5501], ["O", 0.9748, 0.7564, 0.8013], ["O", 0.1658, 0.1851, 0.6488], ["O", 0.5308, 0.1868, 0.9634], ["N", 0.8797, 0.3765, 0.9726], ["Al", 0.4466, 0.2525, 0.7452], ["N", 0.6728, 0.2866, 0.79], ["Hf", 0.225, 0.0449, 0.7593], ["O", 0.1981, 0.7289, 0.484], ["O", 0.008, 0.4369, 0.4971], ["O", 0.7544, 0.4769, 0.8484]]}, "definitions": "The barrier for holes is the channel's valence edge less the insulator's, and that for electrons is the insulator's conduction edge less the channel's. By our own rule, the glass's valence edge passes over one filled level for every 20 anions, which in oxides usually puts it 0.2 to 0.7 eV under the highest, and with nitrogen can put it further. Its conduction edge passes over up to as many empty levels that are spread over fewer than ten atoms.", "run_times": ["r²SCAN and HSE06 on the channel's crystal in our DFT code (8 atoms): 26 s on 16 vCPUs (Intel Xeon).", "melt, quench and vibrations of the glass with PET-MAD, 6 runs (112 atoms): 1,191 to 1,265 s each on 4 vCPUs (Intel Xeon).", "r²SCAN relaxation of the glass in our DFT code, 6 runs (112 atoms): 150 to 450 s each on 16 vCPUs (AMD EPYC).", "levels of the glass in our DFT code, once with HSE06 and twice with dielectric-dependent PBE0, 6 runs (112 atoms): 351 to 1,227 s each on 16 vCPUs (AMD EPYC, Intel Xeon).", "melt and quench of the insulator on the channel with PET-MAD, 10 runs (226 atoms): 551 to 1,450 s each on 16 vCPUs (AMD EPYC, Intel Xeon).", "r²SCAN relaxation of the stack in our DFT code, 10 runs (226 atoms): 124 to 373 s each on 16 vCPUs (AMD EPYC, Intel Xeon)."]}